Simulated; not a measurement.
{"formula": "Na3Sc2NpS6", "space_group": "C2/m", "property": "electric field gradients and quadrupole couplings", "method": {"name": "r²SCAN", "program": "dft", "known_error": "In our tests on 74 crystals, none a known magnet or with a U, 83 quadrupole couplings lay typically 10% from the measured ones, but small ones can be far off, and in four salts with nearly degenerate d orbitals Fe's Mössbauer splittings were mostly 1.6 to 3 times too large."}, "notes": ["The gradients are for atoms at rest. Vzz is the tensor's principal value of largest size. A coupling is the size of eQVzz/h, for the isotope's tabulated quadrupole moment Q (Stone, IAEA, INDC(NDS)-0833, 2021). A site's number counts its element's sites in the structure's order.", "Spin–orbit coupling is left out, which can move the gradients at and beside Np. In our tests it moved some heavy elements' by next to nothing, and Bi's in Bi₂Se₃ by over half.", "The gradients are those of the magnetic state, whose order, uneven filling of the orbitals or slight distortion can give a site a gradient or an asymmetry that the structure's symmetry forbids. Where it makes a site's atoms differ, the largest is given. An NQR line leaves out the hyperfine field of that order, which would split it.", "The remaining notes are on the crystal's structure and ground state.", "A partly filled 5f shell has several states in r²SCAN, and a calculation can end in one that is up to 0.1 eV per atom above the lowest, with another gap and another ranking of the magnetic orders.", "The ground state's moments on neptunium are the spins alone, without the orbital moments that spin–orbit coupling brings. The real moments on neptunium, and their order, may be quite different, or they may vanish.", "r²SCAN puts the filled 5f levels of neptunium too high and the empty ones too low, so the real gap may be much wider than r²SCAN's.", "The ground state's two gaps alone don't show whether spin–orbit coupling has inverted the bands.", "With spin–orbit coupling a gap in r²SCAN is usually too narrow, unless the bands are inverted, so it needn't be nearer the real one than the gap without.", "r²SCAN can choose the wrong magnetic order, or give one to a crystal that really has none."], "structure": {"cell": {"a": 6.711, "b": 11.642, "c": 6.965, "beta": 108.87}, "sites": [["Na", "2a", 0, 0, 0], ["Na", "4g", 0, 0.3352, 0], ["Sc", "4h", 0, 0.1677, 0.5], ["Np", "2d", 0, 0.5, 0.5], ["S", "4i", 0.2227, 0, 0.7227], ["S", "8j", 0.2496, 0.3239, 0.7215]], "relaxed_in": "r²SCAN", "starting_structure": "a calculated one from the Alexandria database"}, "values": {"sites": {"Na1": {"Vzz_1e21_V_per_m2": -0.64, "asymmetry": 0.11, "Vzz_axis": "towards a neighbouring S", "isotope": "23Na", "quadrupole_coupling_size_MHz": 1.62, "highest_NQR_line_MHz": 0.81}, "Na2": {"Vzz_1e21_V_per_m2": -0.35, "asymmetry": 0.76, "Vzz_axis": "at 42° to its shortest bond (to S)", "isotope": "23Na", "quadrupole_coupling_size_MHz": 0.885, "highest_NQR_line_MHz": 0.483}, "Sc": {"Vzz_1e21_V_per_m2": 0.24, "asymmetry": 0.15, "isotope": "45Sc", "quadrupole_coupling_size_MHz": 1.25, "highest_NQR_line_MHz": 0.268}, "Np": {"Vzz_1e21_V_per_m2": null}, "S1": {"Vzz_1e21_V_per_m2": -2.07, "asymmetry": 0.15, "isotope": "33S", "quadrupole_coupling_size_MHz": 3.47, "highest_NQR_line_MHz": 1.74}, "S2": {"Vzz_1e21_V_per_m2": -1.69, "asymmetry": 0.19, "isotope": "33S", "quadrupole_coupling_size_MHz": 2.83, "highest_NQR_line_MHz": 1.42}}}, "ground_state": {"method": "r²SCAN", "program": "dft", "energy_above_hull_meV_per_atom": 15, "magnetic_order": "antiferromagnetic"}, "notes_on_the_results": {"notes": ["In 10²¹ V/m², Vzz comes out as +16.2 (asymmetry 0.23) at Np. That isn't given as a value, since the f shell may be partly filled, and this calculation can't be relied on for which of its orbitals are filled."]}, "run_times": {"this_property": ["r²SCAN single point with electric field gradients (24 atoms, 90 k-points, spin-polarised): 2.7 min on 16 vCPUs (Intel Xeon)."]}}